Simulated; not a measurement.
{"formula": "LaAuGe", "space_group": "P6_3mc", "property": "phonon-limited electrical resistivity", "method": {"name": "Harmonic phonons and their coupling to the electrons by linear response in r²SCAN, without spin–orbit coupling, and then the Boltzmann equation, whose result our own script scales to the converged plasma energy", "program": "dft", "known_error": "In our tests it gave 0.35 to 1.6 times the measured resistivities of 37 compounds, and typically 0.85 times."}, "notes": ["The mesh of phonons stands for a supercell 13 Å wide. The electrons' smearing of 0.4 eV, with which the phonons were calculated, can hide a weak charge-density wave. For the sums over the Fermi surface, the phonons and their coupling were interpolated onto a much denser mesh.", "The resistivity that is given without an axis is the inverse of the conductivity's mean over directions, the mean free path is a mean too, and the plasma energy a root mean square.", "The wire is a square one along the best of three directions at right angles, whose walls scatter every electron diffusely. Wires in other directions may differ: in our two tests on cubic metals, they gave up to 7% more in NiAl, and about twice as much in ReO₃.", "Spin–orbit coupling is left out, which may matter with Au.", "In our tests on 20 superconductors, λ in r²SCAN was typically 1.5 times the value inferred from experiment."], "caution": "Some of these results are doubtful; see the notes after them.", "structure": {"cell": {"a": 4.484, "c": 8.246}, "sites": [["La", "2a", 0, 0, 0], ["Au", "2b", "1/3", "2/3", 0.2392], ["Ge", "2b", "1/3", "2/3", 0.7705]], "relaxed_in": "r²SCAN", "starting_structure": "a measured one from the Crystallography Open Database"}, "values": {"resistivity_300K_microohm_cm": 110, "resistivity_by_axis_300K_microohm_cm": {"a": 83, "c": 320}, "resistivity_rise_300K_percent_per_K": 0.35, "resistivity_77K_microohm_cm": 22, "resistivity_of_8nm_wire_along_best_of_three_axes_300K_microohm_cm": 170, "current_weighted_mean_free_path_300K_nm": 16, "drude_lifetime_300K_fs": 19, "electronic_thermal_conductivity_by_wiedemann_franz_300K_W_per_m_K": 6.7, "plasma_energy_eV": 1.5, "plasma_energy_by_axis_eV": {"a": 1.7, "c": 0.9}, "root_mean_square_fermi_speed_1e6_m_per_s": 0.32, "states_of_both_spins_at_fermi_level_per_eV_per_atom": 0.2, "electron_phonon_coupling_lambda": 0.25, "transport_electron_phonon_coupling": 0.27, "phonon_energy_below_which_half_of_the_transport_coupling_lies_meV": 11, "phonon_energy_below_which_half_of_the_resistivity_at_77K_lies_meV": 11}, "ground_state": {"method": "r²SCAN", "program": "dft", "energy_above_hull_meV_per_atom": 0, "magnetic_order": "none"}, "notes_on_the_results": {"notes": ["In μΩ cm, the resistivity is 1207 times the transport coupling, λ_tr, over the square of the plasma energy in eV, times 0.98 for how fully 300 K excites the phonons, and times 0.79 for the rest: the current favours the states that scatter least, and the bands change within kT of the Fermi level. The rise with temperature and the value at 77 K are by Ziman's formula, which at 77 K lay 10 to 80% above the full Boltzmann equation in our tests.", "The mean free path isn't scaled to the converged plasma energy, and its convergence with the mesh for the Fermi surface wasn't checked. With an eighth of the points on the mesh for the Fermi surface, the resistivity comes out 3% lower, and changes by up to 4% along single directions, and the wire's differs by 1%. The full mesh's density of states is within 3% of the converged one. The phonons' own mesh wasn't refined. At q = (0.5, 0, 0) and q = (0.5, 0, 0.5) in the reciprocal axes of the cell that is given, where a distortion would double the primitive cell, the phonons are merely interpolated, so an instability there could be missed."]}, "run_times": {"this_property": ["r²SCAN single point, 2 runs (6 atoms): 6 s (75 k-points) and 17 s (726 k-points) on 4 vCPUs (AMD EPYC).", "r²SCAN relaxation (6 atoms, 405 k-points, 6 steps): 21 s on 4 vCPUs (AMD EPYC).", "r²SCAN DFPT electron–phonon coupling with its ground state, Boltzmann resistivity and Eliashberg equations (6 atoms, 144 k-points, 18-point q-mesh, 3,888-point fine k- and q-mesh): 15 min on 16 vCPUs (AMD EPYC).", "Together these used 4.0 vCPU-hours."]}}